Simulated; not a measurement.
{"formula": "TiMnFeSn", "space_group": "F-43m", "property": "magnetocrystalline anisotropy and orbital moments", "method": {"name": "r²SCAN with spin–orbit coupling, by second variation with a local stand-in for r²SCAN's exchange–correlation kernel in the spins' response", "program": "dft", "known_error": "We haven't tested its orbital moments against measurements."}, "notes": ["Orbital moments are means over a site's atoms, within atomic spheres, in second variation, and positive where parallel to the atom's spin.", "The finest k-mesh has 729 points, with 47 empty bands and a smearing of 0.1 eV.", "The remaining notes are on the crystal's structure and ground state.", "r²SCAN puts the magnetic metals Cr, Fe and Co too low in energy beside many of their compounds, so one that has been made can seem unstable, most of all where that element is among its competing phases.", "r²SCAN can give a metal moments that are too large, or that the real one lacks, and can choose the wrong order."], "values": {"anisotropy_constant_MJ_per_m3": null, "spin_magnetisation_T": 0.91, "orbital_moments_μB": {"spins along a": {"Ti": -0.018, "Mn": 0.013, "Fe": 0.06}}}, "structure": {"cell": {"a": 6.3}, "sites": [["Ti", "4a", 0, 0, 0], ["Mn", "4c", 0.25, 0.25, 0.25], ["Fe", "4d", 0.75, 0.75, 0.75], ["Sn", "4b", 0.5, 0.5, 0.5]], "relaxed_in": "r²SCAN", "starting_structure": "a calculated one from the Open Quantum Materials Database"}, "ground_state": {"method": "r²SCAN", "program": "dft", "energy_above_hull_meV_per_atom": 27, "magnetic_order": "ferrimagnetic"}, "notes_on_the_results": {"notes": ["Spin–orbit coupling is added to the collinear state by second variation. In r²SCAN the spin moments within atomic spheres are Ti −1.07, Mn 3.60, Fe 2.74 μB.", "The crystal and its order are cubic, so to second order in the coupling no direction is favoured. The fourth-order constant that is left isn't calculated. In a metal it is usually some hundredths of a MJ/m³, but can be much more where an atom has a large orbital moment."]}, "run_times": {"this_property": ["r²SCAN single point with force-theorem magnetic anisotropy (4 atoms, 9×9×9 k-mesh, spin-polarised): 20 s on 4 vCPUs (AMD EPYC)."]}}